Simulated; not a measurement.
{"formula": "Li3OsO4", "space_group": "P2/c", "property": "band gap", "method": {"name": "HSE06, without phonons or spin–orbit coupling", "program": "dft", "known_error": "In our one test on a magnet of a 4d or 5d metal HSE06's gap was about 2 eV wider than the measured one, and in 44 magnetic insulators of 3d metals it missed by 0.7 eV on average."}, "notes": ["Whether the gap is direct is judged in the zone of the magnetic cell, which is twice as large as the crystal's primitive cell and folds its bands.", "Excitations within a partly filled d shell can absorb light far below this gap.", "Spin–orbit coupling, which is left out, may change this gap.", "The remaining notes are on the crystal's structure and ground state.", "The magnetic orders were compared without spin–orbit coupling, which is strong on Os, and can change which is lowest.", "r²SCAN can choose the wrong magnetic order, or give one to a crystal that really has none."], "caution": "The crystal's structure or ground state is in some doubt; see the notes after the results.", "structure": {"cell": {"a": 5.088, "b": 5.909, "c": 5.105, "beta": 109.88}, "sites": [["Li", "2e", 0, 0.0949, 0.25], ["Li", "2e", 0, 0.6392, 0.25], ["Li", "2f", 0.5, 0.8834, 0.25], ["Os", "2f", 0.5, 0.3575, 0.25], ["O", "4g", 0.2575, 0.1376, 0.0186], ["O", "4g", 0.2742, 0.39, 0.4963]], "relaxed_in": "r²SCAN", "starting_structure": "a calculated one from the Open Quantum Materials Database"}, "values": {"band_gap_eV": 2.72, "gap_type": "direct", "least_direct_gap_eV": 2.72, "band_gap_with_spin_orbit_eV": null}, "ground_state": {"method": "r²SCAN", "program": "dft", "energy_above_hull_meV_per_atom": 9, "band_gap_eV": 1.45, "band_gap_with_spin_orbit_eV": 1.21, "magnetic_order": "antiferromagnetic"}, "notes_on_the_results": {"notes": ["HSE06 with spin–orbit coupling isn't set up here for magnets. The change that the coupling makes in r²SCAN would leave a gap of 2.47 eV, but what it does to this partly filled shell there needn't hold in HSE06.", "The remaining notes are on the crystal's structure and ground state.", "The crystal lies 9 meV per atom above another structure of this formula, one from our own calculations in space group P-1."]}, "run_times": {"this_property": ["HSE06 single point with band energies (32 atoms, 24 k-points, bands at 6 k-points, spin-polarised): 75 s on 16 vCPUs (Intel Xeon)."]}}